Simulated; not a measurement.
{"formula": "Cs3PuBr6", "space_group": "P2_1/c", "property": "magnetic ordering temperature, exchange couplings and magnons", "method": {"name": "r²SCAN+U (U = 1 eV on Pu) fit to collinear orders' energies, with a classical Monte Carlo", "program": "The DFT code and UppASD 6.0.2", "known_error": "Our tests had too few crystals with such spins to give its error."}, "notes": ["These values belong to the calculated collinear order, which may well not be the real one, and another order would have others.", "The couplings are from the energies of collinear orders, with the relaxed crystal held. 13 runs were made, in cells of up to 40 atoms. The k-meshes have 8 to 12 points.", "The remaining notes are on the crystal's structure and ground state.", "With spin–orbit coupling a gap in r²SCAN+U is usually too narrow, so it needn't be nearer the real one than the gap without.", "r²SCAN+U can choose the wrong magnetic order, or give one to a crystal that really has none."], "caution": "Some of these results are doubtful; see the notes after them.", "structure": {"cell": {"a": 8.365, "b": 9.081, "c": 14.869, "beta": 126.37}, "sites": [["Cs", "2a", 0, 0, 0], ["Cs", "4e", 0.2755, 0.0758, 0.7448], ["Pu", "2d", 0.5, 0, 0.5], ["Br", "4e", 0.1541, 0.0534, 0.2761], ["Br", "4e", 0.2656, 0.6694, 0.0467], ["Br", "4e", 0.4104, 0.2324, 0.0711]], "relaxed_in": "r²SCAN+U (U = 1 eV on Pu)", "starting_structure": "a calculated one from the Alexandria database"}, "values": {"curie_temperature_K": null}, "ground_state": {"method": "r²SCAN+U", "program": "dft", "energy_above_hull_meV_per_atom": 21, "magnetic_order": "ferromagnetic", "kind_of_order_is_decided_in_this_method": false}, "notes_on_the_results": {"notes": ["The fit is too poor for any of the figures below to be given as a value. Such a misfit comes from couplings of more than two spins, from orbitals that are filled differently in different orders, or from longer couplings than could be fitted.", "They are fitted to E = −Σ J e·e over pairs of unit vectors, so a positive J favours parallel spins. There are 4 couplings, out to 9.1 Å, which take in those of longer bonds. Of the couplings, 3 are too small to tell from none, and taken as none. The fit misses the energies by 0.00 meV per spin, where those energies span 0.02 meV per spin. The spins are Pu 5.0 μB, by the orders' net moments. Spin–orbit coupling is left out, and the functional describes the f moments of Pu badly, so what follows may be far from the truth.", "No coupling reaches 0.01 meV, so its spins are as good as free, and there are no values.", "The remaining notes are on the crystal's structure and ground state.", "The crystal lies 21 meV per atom above another structure of this formula, one built by analogy with a form of Cs₃LaBr₆, in space group P2_1/c too but with its atoms arranged differently.", "The ground state's moments on plutonium are the spins alone, without the orbital moments that spin–orbit coupling brings. The real moments on plutonium, and their order, may be quite different, or they may vanish.", "The magnetic order is undecided, since the lowest states are too close to rank with confidence. The spins lie 8.4 Å or more apart and hardly couple, so they would be paramagnetic at all but the lowest temperatures."]}, "run_times": {"this_property": ["r²SCAN+U single point, 12 runs (spin-polarised): from 30 s (20 atoms, 12 k-points) to 2.0 min (40 atoms, 9 k-points) on 16 vCPUs, summing to 15 min.", "r²SCAN+U single point (20 atoms, 12 k-points, spin-polarised): 84 s on 4 vCPUs (Intel Xeon).", "Together these used 4.2 vCPU-hours."]}}